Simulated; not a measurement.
{"formula": "BaSm2CuO5", "space_group": "Pnma", "property": "relaxed structure and ground state", "method": {"name": "r²SCAN0", "program": "our DFT code", "in_general": "The crystal is relaxed with density functional theory in our DFT code, a plane-wave PAW code, using r²SCAN0, a hybrid of r²SCAN with a quarter of exact exchange, with spin. DFT starts from a learned potential's guess (PET-MAD or PET-OMat) where that lies near the starting structure, and from the starting structure too where the guess goes far. A few collinear magnetic orders are tried wherever a moment survives, and the relaxation keeps the starting symmetry unless such an order lowers it. All this is at 0 K, for perfectly ordered crystals, without zero-point energy, spin–orbit coupling, a Hubbard U or long-range dispersion forces. Here r²SCAN relaxes each crystal first and searches its magnetic orders. r²SCAN0 then relaxes it again on a coarser k-mesh, and its energy is corrected to the usual mesh by the change that r²SCAN shows between the two. In HSE06, where we tested it, that leaves an error of about 2 meV per atom in an insulator, and up to 20 in a metal. Where both functionals give a crystal no moments and a gap of over 0.15 eV, and r²SCAN shows that the coarser mesh displaces its structure, that is corrected in the same way.", "caveats": ["Holding 4f in the core can leave false steps in formation energy against La and Lu, which keep it in the valence. We haven't measured them in r²SCAN0. A frozen 4f shell overstates the lanthanides' contraction. In our r²SCAN tests against measured cells, insulators' volumes were typically 2% too large with Pr or Nd and 1 to 2% too small with Dy to Tm, against 0.5% too large with Y, La or Lu.", "Our PAW files hold the 4f electrons of Sm in the core, as those of a trivalent ion, so its 4f moments and levels are left out unless a method treats that shell by name."]}, "notes": ["Sm is calculated as trivalent, with its 4f electrons held in the core, so their moment and levels are left out. Its PAW file is pslibrary's, regenerated by Quantum ESPRESSO 7.5's atomic code with an added f projector that was set by agreement with VASP.", "Holding 4f in the core can leave false steps in formation energy against La and Lu, which keep it in the valence. We haven't measured them in r²SCAN0. A frozen 4f shell overstates the lanthanides' contraction. In our r²SCAN tests against measured cells, insulators' volumes were typically 2% too large with Pr or Nd and 1 to 2% too small with Dy to Tm, against 0.5% too large with Y, La or Lu."], "structure": {"cell": {"a": 12.333, "b": 5.735, "c": 7.254}, "sites": [["Ba", "4c", 0.0939, 0.25, 0.0687], ["Sm", "4c", 0.2113, 0.25, 0.6141], ["Sm", "4c", 0.4258, 0.25, 0.8948], ["Cu", "4c", 0.3401, 0.25, 0.2858], ["O", "4c", 0.4017, 0.25, 0.5739], ["O", "8d", 0.0677, 0.5115, 0.6684], ["O", "8d", 0.2279, 0.0084, 0.35]], "relaxed_in": "r²SCAN0", "starting_structure": "a measured one from the Crystallography Open Database", "before_relaxation": {"space_group": "Pnma", "cell": {"a": 12.405, "b": 5.744, "c": 7.283}, "sites": [["Ba", "4c", 0.0942, 0.25, 0.0679], ["Sm", "4c", 0.211, 0.25, 0.6146], ["Sm", "4c", 0.4261, 0.25, 0.8946], ["Cu", "4c", 0.3408, 0.25, 0.2868], ["O", "4c", 0.405, 0.25, 0.576], ["O", "8d", 0.063, 0.511, 0.668], ["O", "8d", 0.226, 0.006, 0.351]]}}, "values": {"volume_Å3_per_atom": 14.25, "density_g_per_cm3": 7.53, "formation_energy_eV_per_atom": -2.985, "band_gap_eV": 5.19, "least_direct_gap_eV": 5.2, "magnetic_order_without_4f_moments": "antiferromagnetic", "net_spin_moment_without_4f_moments_μB_per_formula_unit": 0.0, "largest_atomic_spin_moment_without_4f_moments_μB": 0.76}, "measured": ["Measured at an unlisted temperature: a = 12.405 Å, b = 5.744 Å and c = 7.283 Å (Schiffler and Müller-Buschbaum, Zeitschrift für anorganische und allgemeine Chemie, 1986; COD 2002374). The relaxed volume is 1.1% smaller. In the measured cell, the relaxed fractional coordinates put every atom within 0.06 Å of its measured place."], "notes_on_the_results": {"notes": ["Relaxed BaSm₂CuO₅: space group Pnma, 36 atoms in the primitive cell, 14.25 Å³ per atom, 7.53 g/cm³", "Neighbours: Ba has 11 O at 2.59 to 3.28 Å. Sm1 has 7 O (2 at 2.35, 3 at 2.37 and 2 at 2.39 Å). Sm2 has 7 O (3 at 2.35, 2 at 2.41 and 2 at 2.43 Å) and 1 Cu at 3.03 Å. Cu has 5 O (2 at 1.97, 2 at 2.01 and 1 at 2.22 Å) and 2 Sm at 2.86 and 3.03 Å [CuO₅ square pyramid]. O1 has 1 Cu at 2.22 Å, 2 Sm at 2.35 and 2.37 Å and 3 Ba (1 at 2.59 and 2 at 2.87 Å). O2 and O3 have 1 Cu at 1.97 to 2.01 Å, 3 Sm at 2.35 to 2.43 Å and 2 Ba at 2.97 to 3.28 Å. The shortest Ba–Cu distance is 3.30 Å, Sm–Sm 3.34 Å, Ba–Sm 3.60 Å and Ba–Ba 3.82 Å.", "Formation energy: −2.985 eV per atom, from bcc Ba (space group Im-3m), rhombohedral Sm (space group R-3m, with weak ferrimagnetic 5d moments in r²SCAN0), fcc Cu (space group Fm-3m) and O₂ molecules.", "Magnetism: antiferromagnetic, with no net moment. Spins are parallel out to 5.74 Å, and opposed in all of the Cu–Cu pairs at 5.78 Å and in all at 6.19 Å. The spins form (100) layers 2.2 to 3.9 Å apart, two up and two down. The moments within atomic spheres, whose radii are about 0.4 of each atom's shortest bond and so grow with it, are Cu ±0.76, O2 ±0.07, O3 ±0.07 μB. Sm's 4f moment is left out, since its 4f electrons are held in the core. r²SCAN searched the magnetic orders from 14 collinear starts, and its best with opposed spins was then relaxed in r²SCAN0, as were parallel spins. In r²SCAN0 it lies 2.4 meV per Cu below them. In r²SCAN itself, the best order with opposed spins lies 9.4 meV per Cu below parallel spins.", "r²SCAN had relaxed the crystal to 14.43 Å³ per atom.", "Band gap (r²SCAN0): 5.19 eV, indirect, from the zone-boundary point k = (0.5, 0, 0) to a point near k = (0.5, 0.39, 0.08). The least direct gap is 5.20 eV, at a point near k = (0.44, 0.39, 0.03). On this structure r²SCAN's gap is 1.57 eV, and its least direct gap is 1.64 eV. Here k is in the reciprocal axes of the conventional cell."]}, "run_times": {"this_calculation": ["The learned potential PET-OMat, first guess at the structure, which DFT may not use (36 atoms): 9 s on 4 vCPUs (Intel Xeon).", "Our DFT code, r²SCAN single point, 12 runs (36 atoms): from 16 s (12 k-points, light settings) to 98 s (16 k-points, spin-polarised) on 4 vCPUs (AMD EPYC), summing to 8.1 min.", "Our DFT code, r²SCAN single point, 13 runs (spin-polarised): from 12 s (36 atoms, 24 k-points, light settings) to 1.8 min (72 atoms, 8 k-points, light settings) on 16 vCPUs, summing to 8.2 min.", "Our DFT code, r²SCAN relaxation (36 atoms, 40 k-points, spin-polarised, 5 steps): 72 s on 16 vCPUs (Intel Xeon).", "Our DFT code, r²SCAN0 single point, 4 runs (36 atoms, 18 k-points, spin-polarised): 4.6 to 11 min each on 32 vCPUs, summing to 29 min.", "Our DFT code, PBEsol+U single point, 4 runs (36 atoms, 6 k-points, spin-polarised): 20 to 33 s each on 4 vCPUs (AMD EPYC), summing to 1.8 min.", "Our DFT code, PBEsol+U search for the lowest filling of the orbitals, 2 runs (36 atoms, 6 k-points, spin-polarised, light settings): 23 s each on 4 vCPUs (AMD EPYC).", "Our DFT code, r²SCAN0 relaxation, 2 runs (36 atoms, 18 k-points, spin-polarised, 6 steps): 21 to 36 min each on 32 vCPUs.", "Our DFT code, r²SCAN single point with band energies, 3 runs (36 atoms, 105 k-points, spin-polarised): from 1.8 min (bands at 26 k-points) to 2.8 min (bands at 60 k-points) on 16 vCPUs (Intel Xeon), summing to 6.9 min.", "Our DFT code, r²SCAN0 single point with band energies (36 atoms, 18 k-points, bands at 7 k-points, spin-polarised): 14 min on 32 vCPUs (AMD EPYC).", "Together these used 58 vCPU-hours."]}}